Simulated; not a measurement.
{"formula": "Sm3Ga", "space_group": "Pm-3m", "property": "orbital make-up of the electronic states", "method": {"name": "r²SCAN, with Löwdin's projections of the states", "program": "our DFT code", "known_error": "In our tests on 61 crystals, our DFT code and VASP agreed within 0.05 eV on a centre and 1 point on a share nine times in ten, but another choice of orbitals often changes a share by 10 to 60% of itself, and typically moves a centre by 0.1 eV, or by 0.3 for an early metal's d and 0.7 for a metal's p."}, "notes": ["Our DFT code projects the states on free atoms' orbitals, made orthogonal by Löwdin's method, and our own script averages over energy, so counts and shares are approximate.", "A shell's centre is the mean energy of the middle 80% of its filled states, over all its element's atoms, and its marks are the means around their 10% and 90% points. Its count includes its share of the bonds, so a formally empty shell has one too.", "Energies are from the Fermi level, and states are counted down to −17 eV. A shell may have gaps between its marks, so its centre is a mean and needn't be a level. Weight in a distant band can pull a mark far out, and the centre too.", "Densities of states are of both spins, and are converged to about 5%, except beside narrow peaks and in dips. Those at the Fermi level are averaged over about 0.1 eV, so beside a steep edge they take in its tail.", "The rest of the states lies in shells that aren't named, such as most elements' outer s, or in no orbital, as between the atoms. Most metals' empty p shells aren't projected on, so their neighbours' counts and shares take in part of that weight.", "The d shell of Sm is wide enough to take in part of the neighbours' states, so its weight in the filled states and at the Fermi level can be too high.", "The remaining notes are on the crystal's structure and ground state.", "A real form can lie above another if it is made at high pressure or temperature. DFT can also misrank two forms, as r²SCAN puts rutile above anatase, and hcp Co above bcc.", "Sm is calculated as trivalent, with its 4f electrons held in the core, so their moment and levels are left out. Its PAW file is pslibrary's, regenerated with an added f projector that was set by agreement with VASP."], "structure": {"cell": {"a": 4.78}, "sites": [["Sm", "3c", 0, 0.5, 0.5], ["Ga", "1a", 0, 0, 0]], "relaxed_in": "r²SCAN", "starting_structure": "a calculated one from the Materials Project"}, "values": {"filled_shells": {"Sm 5d": {"electrons_per_atom": 2.2, "centre_eV": -1.18, "lower_mark_eV": -3.5, "upper_mark_eV": -0.2}, "Ga 4s": {"electrons_per_atom": 1.2, "centre_eV": -5.9, "lower_mark_eV": -6.3, "upper_mark_eV": -5.0}, "Ga 4p": {"electrons_per_atom": 2.4, "centre_eV": -1.45, "lower_mark_eV": -2.6, "upper_mark_eV": -0.5}}, "states_at_the_fermi_level_per_eV_per_atom": 1.14, "mean_states_per_eV_per_atom_in_ranges_from_the_fermi_level": {"−1.5 to 0 eV": 1.03, "−0.3 to 0 eV": 1.13, "0 to 0.3 eV": 1.08, "0 to 1.5 eV": 1.02}, "shares_at_the_fermi_level_percent": {"Sm 5d": 87, "Ga 4p": 6, "the rest": 6}, "states_at_the_fermi_level_per_eV_per_atom_of_its_element": {"Sm 5d": 1.33, "Ga 4s": 0.006, "Ga 4p": 0.28}}, "ground_state": {"method": "r²SCAN", "program": "our DFT code", "energy_above_hull_meV_per_atom": 81, "magnetic_order_without_4f_moments": "none"}, "notes_on_the_results": {"notes": ["Within 1.5 eV of the Fermi level the density of states, per eV and atom and averaged over about 0.1 eV, is highest (1.83) at +1.45 eV. Within 1.5 eV of the Fermi level it is lowest (0.53) at +0.95 eV.", "The remaining notes are on the crystal's structure and ground state.", "Another structure of this formula, one from Alexandria in space group Immm, lies 31 meV per atom below the crystal."]}, "run_times": {"this_property": ["Our DFT code, r²SCAN single point with density of states (4 atoms, 8×8×8 k-mesh, 14×14×14 k-mesh for the density of states): 15 s on 4 vCPUs (AMD EPYC)."]}}